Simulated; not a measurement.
{"formula": "Ti2O3", "space_group": "P-1", "property": "shifts of the vibrations at Γ with pressure", "method": {"name": "harmonic modes at Γ, from force constants by displacements in r²SCAN+U, in cells with 2% less and more volume, with the shape and atoms relaxed, in the same magnetic order", "program": "The DFT code, with our own scripts for the modes and their slopes", "known_error": "We haven't tested a magnet's slopes against measurement, but in 14 insulators without moments, half of 62 measured slopes, all under 10 cm⁻¹ per GPa, were met within 0.4."}, "notes": ["A Grüneisen parameter is −d ln ν/d ln V, and a slope is that times the frequency over the bulk modulus, both at zero pressure and 0 K.", "A line whose frequency is imaginary or zero is given no shift.", "Polar modes are taken at their transverse frequencies.", "The cell's angles change too, so the axes' changes needn't add up to the volume's.", "A negative frequency is an imaginary one.", "Wavevectors q are in the reciprocal axes of the conventional cell.", "The remaining notes are on the crystal's structure and ground state.", "A real form can lie above another if it is made at high pressure or temperature. DFT can also misrank two forms, as r²SCAN puts rutile above anatase, and hcp Co above bcc.", "A non-collinear magnetic order, of which none was calculated, may be lower.", "r²SCAN+U can choose the wrong magnetic order, or give one to a crystal that really has none.", "A U can give moments to a compound with one d electron that really has none, as it does the metal SrVO₃, and VO₂, whose ions really pair.", "With a U, an order of the d orbitals can distort a crystal far more than it really does."], "caution": "Some of these results are doubtful; see the notes after them.", "values": {"highest_mode_slope_cm-1_per_GPa": null, "highest_mode_gruneisen_parameter": null, "least_gruneisen_parameter_of_modes_from_50_cm-1": null, "modes": [{"frequency_cm-1": -257, "symmetry": "Au", "allowed_in": "infrared", "gruneisen_parameter": null, "slope_cm-1_per_GPa": null, "kinetic_energy_and_motion": "O 75%, Ti 25%; stretches Ti–O"}, {"frequency_cm-1": 197, "symmetry": "Ag", "allowed_in": "Raman", "gruneisen_parameter": null, "slope_cm-1_per_GPa": null, "kinetic_energy_and_motion": "Ti 95%"}, {"frequency_cm-1": 347, "symmetry": "Ag", "allowed_in": "Raman", "gruneisen_parameter": null, "slope_cm-1_per_GPa": null, "kinetic_energy_and_motion": "Ti 81%, O 19%"}, {"frequency_cm-1": 375, "symmetry": "Ag", "allowed_in": "Raman", "gruneisen_parameter": null, "slope_cm-1_per_GPa": null, "kinetic_energy_and_motion": "O 74%, Ti 26%"}, {"frequency_cm-1": 392, "symmetry": "Ag", "allowed_in": "Raman", "gruneisen_parameter": null, "slope_cm-1_per_GPa": null, "kinetic_energy_and_motion": "O 72%, Ti 28%"}, {"frequency_cm-1": 440, "symmetry": "Ag", "allowed_in": "Raman", "gruneisen_parameter": null, "slope_cm-1_per_GPa": null, "kinetic_energy_and_motion": "O 86%; stretches Ti–O"}, {"frequency_cm-1": 463, "symmetry": "Ag", "allowed_in": "Raman", "gruneisen_parameter": null, "slope_cm-1_per_GPa": null, "kinetic_energy_and_motion": "O 88%; stretches Ti–O"}, {"frequency_cm-1": 533, "symmetry": "Ag", "allowed_in": "Raman", "gruneisen_parameter": null, "slope_cm-1_per_GPa": null, "kinetic_energy_and_motion": "O 96%; stretches Ti–O"}, {"frequency_cm-1": 546, "symmetry": "Ag", "allowed_in": "Raman", "gruneisen_parameter": null, "slope_cm-1_per_GPa": null, "kinetic_energy_and_motion": "O 97%; stretches Ti–O"}, {"frequency_cm-1": 627, "symmetry": "Ag", "allowed_in": "Raman", "gruneisen_parameter": null, "slope_cm-1_per_GPa": null, "kinetic_energy_and_motion": "O 99%; stretches Ti–O"}], "bulk_modulus_GPa": 169, "percent_change_of_axes_for_1_percent_of_volume": {"a": 0.06, "b": 0.27, "c": 0.47}}, "measured": ["Measured on Ti2O3 (R-3c): bulk modulus 206 GPa (powder, synchrotron X-ray diffraction in a diamond anvil cell).", "Measured on Ti2O3 (R-3c): bulk modulus 207.6 GPa (adiabatic).", "Measured on Ti2O3 (α-Al2O3 type, R-3c): bulk modulus 207.29 GPa (300 K, adiabatic, Hill average of single-crystal constants, ultrasonic pulse)."], "structure": {"cell": {"a": 5.15, "b": 5.218, "c": 5.5, "alpha": 118.08, "beta": 90.31, "gamma": 119.2}, "sites": [["Ti", "2i", 0.1432, 0.2901, 0.4471], ["Ti", "2i", 0.3527, 0.7088, 0.056], ["O", "2i", 0.0566, 0.7962, 0.2407], ["O", "2i", 0.2419, 0.8115, 0.7491], ["O", "2i", 0.4601, 0.5027, 0.2542]], "relaxed_in": "r²SCAN+U (U = 1.4 eV on Ti)", "starting_structure": "a measured one from the Crystallography Open Database"}, "ground_state": {"method": "r²SCAN+U", "program": "dft", "energy_above_hull_meV_per_atom": 11, "magnetic_order": "antiferromagnetic"}, "notes_on_the_results": {"notes": ["The lines at 217, 247, 276, 347, 374, 392, 434, 440, 541 and 566 cm⁻¹ move too unevenly on the two sides to have a single slope. Squeezing and stretching give Grüneisen parameters of −4.41 and −2.46 at 217 cm⁻¹; 3.65 and 2.15 at 247 cm⁻¹; 1.18 and 0.49 at 276 cm⁻¹; 0.73 and 1.29 at 347 cm⁻¹; 0.12 and 1.51 at 374 cm⁻¹; −0.05 and 0.79 at 392 cm⁻¹; 0.97 and 1.68 at 434 cm⁻¹; −2.02 and 0.81 at 440 cm⁻¹; −0.01 and 0.80 at 541 cm⁻¹; 0.23 and 0.55 at 566 cm⁻¹. Any other figure for such a line is the mean of the two sides', and counts as no value.", "An imaginary frequency means that in r²SCAN+U the crystal would distort along that vibration. Moving the atoms along the vibration at 257i cm⁻¹ would lower the space group to P1.", "No shift counts as a value, since the structure is unstable as calculated.", "Its harmonic spectrum, by frozen waves, has a mode of 450i cm⁻¹ at q = (1/2, 0, 1/2), so the crystal may distort at 0 K, and all of this is for the undistorted structure. In a magnet with a gap, an imaginary mode of over half the spectrum's highest frequency may mean that the electrons' calculated state is itself unstable, or nearly so, to another order of charges or orbitals. Its size may then be far off, and it needn't show that the real crystal distorts.", "The remaining notes are on the crystal's structure and ground state.", "The crystal's structure is within 0.1 Å of space group C2/c.", "The crystal's relaxation began in space group R-3c with 10 atoms in the primitive cell, and didn't keep that symmetry.", "The crystal lies 11 meV per atom above another structure of this formula, one from OQMD in space group Immm."]}, "run_times": {"this_property": ["r²SCAN+U relaxation in a fixed cell, 11 runs (20 atoms, 196 k-points, spin-polarised): from 2.0 min (1 step) to 13 min (4 steps) on 16 vCPUs, summing to 71 min.", "r²SCAN+U finite-difference Γ-point phonons with their ground state, 3 runs (20 atoms, 108 k-points, spin-polarised): 52 to 67 min each on 16 vCPUs (AMD EPYC), summing to 3.0 h.", "Together these used 67 vCPU-hours."]}}